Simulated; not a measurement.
{"formula": "Cr2NiIr2", "space_group": "C2/m", "property": "altermagnetism and spin splitting", "method": {"name": "r²SCAN", "program": "dft", "known_error": "Its classing of a given order agreed with a second analysis for all 137 antiferromagnets in our tests, so it is as sure as the calculated order and structure."}, "notes": ["The values leave out spin–orbit coupling.", "The remaining notes are on the crystal's structure and ground state.", "r²SCAN puts the magnetic metals Cr, Fe and Co too low in energy beside many of their compounds, so one that has been made can seem unstable, most of all where that element is among its competing phases.", "r²SCAN can give a metal moments that are too large, or that the real one lacks, and can choose the wrong order."], "structure": {"cell": {"a": 8.244, "b": 3.72, "c": 5.898, "beta": 134.22}, "sites": [["Cr", "4i", 0.4074, 0, 0.6139], ["Ni", "2a", 0, 0, 0], ["Ir", "4i", 0.2039, 0, 0.7974]], "relaxed_in": "r²SCAN", "starting_structure": "a calculated one from the Alexandria database"}, "values": {"is_altermagnet": false, "largest_spin_moment_within_a_sphere_μB": 2.37}, "ground_state": {"method": "r²SCAN", "program": "dft", "energy_above_hull_meV_per_atom": 107, "magnetic_order": "antiferromagnetic"}, "notes_on_the_results": {"notes": ["In the calculated order, spins are opposed in all of the Cr–Cr pairs at 2.65 Å and in all at 2.67 Å. The real crystal's pattern can be another.", "It isn't an altermagnet, since an inversion takes one spin's atoms to the other's, which makes the two spins' bands the same at every k-point. None of the orders that were searched is one."]}}